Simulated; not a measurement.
{"formula": "Au2B2Se3S", "space_group": "C2", "property": "refractive index and optical absorption", "method": {"name": "r²SCAN by independent particles, moved to HSE06's gap, without excitons, local fields, phonons or spin–orbit coupling", "program": "dft", "known_error": "In our tests on 54 crystals with direct gaps over 1.2 eV, it missed the refractive index measured below the gap by 3% on average, while Abbe numbers were about a quarter too high, and absorption near the edge was often only half the measured."}, "notes": ["If p, d or f levels of Au form a band edge, spin–orbit coupling mixes them, which can brighten a weak or forbidden transition, though not one that parity forbids, and can shrink the spread between polarisations.", "The onsets share the error of HSE06's gap. In our tests on 150 semiconductors to which it gave 1 to 4 eV, HSE06 missed the measured gap by 0.3 eV on average, and was up to about 1 eV too narrow in ionic ones.", "The remaining notes are on the crystal's structure and ground state.", "The gap in r²SCAN is typically 20 to 30% too narrow, by our tests."], "caution": "Some of these results are doubtful; see the notes after them.", "structure": {"cell": {"a": 10.797, "b": 5.687, "c": 5.507, "beta": 120.98}, "sites": [["Au", "4c", 0.1133, 0, 0.7947], ["B", "4c", 0.1219, 0.5025, 0.3771], ["Se", "2a", 0, 0.69, 0], ["Se", "4c", 0.2313, 0.2325, 0.3024], ["S", "2b", 0, 0.3539, 0.5]], "relaxed_in": "r²SCAN", "starting_structure": "a guess, made by putting other elements into a structure that a learned potential had relaxed, and scaling its cell"}, "values": {"refractive_index_at_long_wavelengths": 3.09, "electronic_permittivity": 9.55, "refractive_index_at_589_nm": 3.49, "refractive_index_at_589_nm_by_polarisation": {"nearly perpendicular to the bc plane": 3.33, "at 8° from c": 3.55, "along b": 3.57}, "birefringence_at_long_wavelengths": 0.192, "birefringence_at_589_nm": 0.245, "abbe_number": null, "onset_of_direct_absorption_at_1_per_μm_eV": 2.33, "onset_above_band_gap_eV": 0.5, "onset_of_direct_absorption_at_10_per_μm_eV": 2.86, "direct_absorption_at_589_nm_per_μm": 0.64, "efficiency_of_an_ideal_solar_cell_0.5_μm_thick_by_direct_absorption_percent": 17.0}, "ground_state": {"method": "r²SCAN", "program": "dft", "energy_above_hull_meV_per_atom": 235, "magnetic_order": "none"}, "notes_on_the_results": {"notes": ["Every transition is moved up by 0.54 eV, which makes the least direct gap 1.83 eV, as in HSE06. That is also its band gap.", "The transition across r²SCAN's least direct gap, at Γ, is weak: its Kane energy 2|p|²/m is 0.92 eV, as a mean over polarisations. The first transition at that point whose mean Kane energy is 1 eV or more lies 0.58 eV higher.", "Direct absorption that is under 1 per μm, but can still matter in a thick piece, begins at the least direct gap of 1.83 eV.", "Some polarisation reaches 1 per μm at 1.96 eV, and at 2.42 eV all of them do, a spread of 0.45 eV. The first polarisation lies at 54° from a and the last at 14° from a, 68° apart.", "Up to 9 eV, the mean ε₂, smoothed, has peaks of 11 at 3.4 eV, 13 at 4.4 eV and 8.7 at 7.6 eV.", "Light of 589 nm lies above the direct gap, so the index there is the real part of a complex one, which we haven't tested and which can change fast with the wavelength. The mean index rises by 0.4281 from 656 to 486 nm, for an Abbe number of 5.8, which doesn't count, since the crystal absorbs at or near those wavelengths.", "Sunlight (AM1.5G) offers 18.8 mA/cm² above the band gap of 1.83 eV, of which a film 500 nm thick on a mirror, with no reflection at its front, absorbs 12.1. With only the radiative loss of a perfect absorber with that gap, a film's efficiency would be 17.0%.", "Spin–orbit coupling, which is left out, narrows the least direct gap by 0.07 eV, and may move the onsets by as much.", "The remaining notes are on the crystal's structure and ground state.", "The crystal's relaxation moved far from the starting structure."]}, "run_times": {"this_property": ["HSE06 single point with band energies (8 atoms, 5×5×5 k-mesh, bands at 7 k-points): 47 s on 16 vCPUs (AMD EPYC).", "r²SCAN single point with independent-particle optics, 2 runs (8 atoms, 120 k-points): 17 s (1 k-point for the optics, 12 empty bands) and 6.2 min (30 empty bands) on 4 vCPUs (AMD EPYC).", "Together these used 38 vCPU-minutes."]}}